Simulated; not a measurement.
{"formula": "Al2(SeO3)3·6H2O", "space_group": "P-62c", "property": "relaxed structure and formation energy", "method": {"name": "r²SCAN+rVV10", "program": "dft", "known_error": "On molecular and organic crystals with hydrogen in our tests, none with a Hubbard U, it put 14 formation energies 0.1 eV per atom below their measured enthalpies, and made volumes 5% too small, on average. Its competing phases and elements may have used any of our builds. Put on one zero, their energies agreed within 0.13 meV per atom in nine of ten, but about one magnetic run in fifty ended in another state."}, "notes": ["A learned potential took the relaxation's first steps, and DFT finished it. No distortion of lower symmetry was looked for, except any that an order of spins or orbitals brings, so the crystal may be unstable against one.", "The hull is built from a list of measured and predicted phases of these elements, in the same method. Most of those were relaxed by a learned potential and then loosely by DFT, which in a few left the potential's cell as it was.", "The formation energy leaves out zero-point energy, which matters with so much hydrogen.", "The cohesive energy is relative to free atoms, and not to free molecules.", "A label such as H1 counts that element's sites, in the structure's order.", "The formation energy is relative to fcc Al, H₂ molecules, trigonal Se and O₂ molecules.", "In a crystal of molecules, the gap in r²SCAN+rVV10 was typically 35 to 45% narrower than by G₀W₀ in our tests."], "structure": {"cell": {"a": 8.688, "c": 10.618}, "sites": [["Al", "4f", "1/3", "2/3", 0.0299], ["H", "12i", 0.0541, 0.4801, 0.5987], ["H", "12i", 0.1947, 0.4166, 0.6381], ["Se", "6h", 0.1274, 0.7493, 0.25], ["O", "6h", 0.3129, 0.2251, 0.25], ["O", "12i", 0.133, 0.6228, 0.1266], ["O", "12i", 0.164, 0.4808, 0.5737]], "relaxed_in": "r²SCAN+rVV10", "before_relaxation": {"source": "a calculated one from the Materials Project", "space_group": "P-62c", "cell": {"a": 8.719, "c": 10.74}, "sites": [["Al", "4f", "1/3", "2/3", 0.0311], ["H", "12i", 0.0551, 0.4805, 0.5961], ["H", "12i", 0.1985, 0.4223, 0.6374], ["Se", "6h", 0.1234, 0.743, 0.25], ["O", "6h", 0.3263, 0.2327, 0.25], ["O", "12i", 0.1326, 0.6192, 0.1274], ["O", "12i", 0.1652, 0.4818, 0.5716]]}}, "values": {"formation_energy_eV_per_atom": -1.379, "energy_above_hull_meV_per_atom": 2, "cohesive_energy_eV_per_atom": 4.08, "band_gap_eV": 5.32, "gap_is_direct": false, "least_direct_gap_eV": 5.33, "density_g_per_cm3": 2.6, "volume_Å3_per_atom": 10.85, "magnetic_order": "none", "dimensions_of_bonding": 0, "is_polar": false, "nearest_neighbours_Å": {"H–O": 0.99, "Se–O": 1.67, "Al–O": 1.89}, "neighbours": {"Al": "6 O (3 at 1.89 and 3 at 1.90 Å) [AlO₆ octahedron, angles 84 to 93°]", "H1 and H2": "1 O at 0.99 to 1.00 Å, facing 1 O at 1.59 to 1.70 Å (O–H···O 173 to 174°)", "Se": "3 O (1 at 1.67 and 2 at 1.73 Å) [SeO₃ trigonal pyramid]", "O1": "2 H at 1.59 Å (bonded to other atoms) and 1 Se at 1.67 Å", "O2": "1 H at 1.70 Å (bonded to another atom), 1 Se at 1.73 Å and 1 Al at 1.89 Å (Se–O–Al 127°)", "O3": "2 H at 0.99 and 1.00 Å (110° apart) and 1 Al at 1.90 Å"}, "lowest_mixture_of_other_formulas": [{"formula": "Al2(SeO3)3·3H2O", "space_group": "R3c", "share_of_atoms": 0.719, "formation_energy_eV_per_atom": -1.504, "structure_is_by_analogy": true}, {"formula": "H2O", "space_group": "R-3", "share_of_atoms": 0.281, "formation_energy_eV_per_atom": -1.067, "structure_is_from": "the Materials Project"}], "energy_above_that_mixture_meV_per_atom": 2}, "notes_on_the_results": {"notes": ["Through its 6 O, Al shares corners with 3 Se. Through its 3 O, Se shares corners with 2 Al.", "The strongest bonds, judged by their lengths, form separate Al₂H₁₂Se₃O₁₅ groups, and the shortest contact between those is H–O at 1.59 Å. Between atoms other than H it is O–O at 2.59 Å.", "Learned potentials relaxed some other structures of this formula and put them higher, and DFT didn't calculate them, so one may still be lower. The nearest is in space group P31c, and is estimated to lie about 55 meV per atom higher.", "The relaxed crystal is itself among the listed phases, one from the Materials Project, and the Materials Project or the COD lists a sample in its space group.", "No moments survive from a start with parallel spins.", "The band gap is indirect, from a point near k = (0.2, 0.2, 0) to a point near k = (0, 0, 0.25). The least direct gap lies at Γ. Here k is in the reciprocal axes of the conventional cell."]}, "run_times": {"relaxation_and_ground_state": ["The learned potential PET-MAD, first guess at the structure, which DFT may not use (64 atoms): 19 s on 4 vCPUs (Intel Xeon).", "r²SCAN+rVV10 single point (64 atoms, 3×3×3 k-mesh, spin-polarised): 14 s on 16 vCPUs (AMD EPYC).", "r²SCAN+rVV10 relaxation (64 atoms, 3×3×3 k-mesh, 10 steps): 3.9 min on 4 vCPUs (Intel Xeon Platinum 8124M).", "r²SCAN+rVV10 relaxation (64 atoms, 100 k-points, 2 steps): 60 s on 16 vCPUs (Intel Xeon).", "r²SCAN+rVV10 single point with band energies (64 atoms, 3×3×3 k-mesh, bands at 30 k-points): 31 s on 16 vCPUs (AMD EPYC).", "r²SCAN+rVV10 single point with band energies (64 atoms, 3×3×3 k-mesh, bands at 17 k-points): 4.2 min on 4 vCPUs (AMD EPYC 7R43).", "Together these used 62 vCPU-minutes."]}}